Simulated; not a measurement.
{"formula": "CuAu2", "space_group": "C2/m", "property": "relaxed structure and formation energy", "method": {"name": "r²SCAN", "program": "dft", "known_error": "On alloys and other crystals with few anions or none in our tests, it missed measured formation enthalpies by 0.05 eV per atom and volumes by 1.5% on average. Its competing phases and elements may have used any of our builds. Put on one zero, their energies agreed within 0.13 meV per atom in nine of ten, but about one magnetic run in fifty ended in another state."}, "notes": ["A learned potential took the relaxation's first steps, and DFT finished it. No distortion of lower symmetry was looked for, except any that an order of spins or orbitals brings, so the crystal may be unstable against one.", "The values with spin–orbit coupling rest on a further run, with no atom moved. All the others leave it out.", "The hull is built from a list of measured and predicted phases of these elements, in the same method. Most of those were relaxed by a learned potential and then loosely by DFT, which in a few left the potential's cell as it was.", "In our tests the cohesive energies of 22 transition metals missed by 0.4 eV per atom on average, and a compound carries its elements' errors in proportion.", "The states at the Fermi level are averaged over about 0.1 eV.", "A label such as Au1 counts that element's sites, in the structure's order.", "The formation energy is relative to fcc Cu and fcc Au."], "structure": {"cell": {"a": 9.434, "b": 2.857, "c": 7.576, "beta": 113.75}, "sites": [["Cu", "4i", 0.185, 0, 0.0877], ["Au", "4i", 0.1654, 0, 0.5918], ["Au", "4i", 0.4993, 0, 0.2113]], "relaxed_in": "r²SCAN", "before_relaxation": {"source": "a calculated one from the Alexandria database", "space_group": "C2/m", "cell": {"a": 9.586, "b": 2.88, "c": 7.667, "beta": 113.81}, "sites": [["Cu", "4i", 0.1849, 0, 0.0878], ["Au", "4i", 0.165, 0, 0.5905], ["Au", "4i", 0.4997, 0, 0.2129]]}}, "values": {"formation_energy_eV_per_atom": -0.029, "energy_above_hull_meV_per_atom": 17, "cohesive_energy_eV_per_atom": 3.61, "band_gap_eV": 0.0, "states_at_fermi_level_per_eV_per_atom": 0.26, "unenhanced_sommerfeld_coefficient_mJ_per_K2_per_mol_of_atoms": 0.62, "density_g_per_cm3": 16.26, "volume_Å3_per_atom": 15.57, "magnetic_order": "none", "formation_energy_with_spin_orbit_eV_per_atom": -0.035, "band_gap_with_spin_orbit_eV": 0.0, "states_at_fermi_level_with_spin_orbit_per_eV_per_atom": 0.27, "dimensions_of_bonding": 3, "is_polar": false, "nearest_neighbours_Å": {"Cu–Cu": 2.57, "Cu–Au": 2.65}, "neighbours": {"Cu": "4 Cu (2 at 2.57 and 2 at 2.86 Å) and 7 Au at 2.65 to 2.73 Å", "Au1": "2 Cu at 2.68 Å and 10 Au at 2.86 to 3.03 Å [cuboctahedron]", "Au2": "5 Cu (2 at 2.65, 2 at 2.70 and 1 at 2.73 Å) and 7 Au at 2.86 to 3.03 Å"}, "lowest_mixture_of_other_formulas": [{"formula": "Cu3Au5", "space_group": "P4/mmm", "share_of_atoms": 0.8, "formation_energy_eV_per_atom": -0.048, "structure_is_from": "Alexandria"}, {"formula": "CuAu5", "space_group": "P4/mmm", "share_of_atoms": 0.2, "formation_energy_eV_per_atom": -0.022, "structure_is_from": "Alexandria"}], "energy_above_that_mixture_meV_per_atom": 14}, "notes_on_the_results": {"notes": ["The crystal lies 17 meV per atom above another structure of this formula, one from Alexandria in space group I4/mmm. That structure has a formation energy of −0.046 eV per atom and 15.6 Å³ per atom, and is listed with 3 atoms in its primitive cell. On its own mesh of k-points, that structure's gap is zero in r²SCAN.", "No lower state came from starting with parallel spins."]}, "run_times": {"relaxation_and_ground_state": ["The learned potential PET-MAD, first guess at the structure, which DFT may not use (6 atoms): 13 s on 4 vCPUs (AMD EPYC).", "r²SCAN single point, 5 runs (6 atoms): from 10 s (108 k-points, spin-polarised) to 62 s (972 k-points) on 4 vCPUs (Intel Xeon), summing to 2.7 min.", "r²SCAN relaxation, 2 runs (6 atoms): 11 s (432 k-points, 7 steps) and 15 s (972 k-points, 5 steps) on 16 vCPUs (Intel Xeon).", "r²SCAN single point with band energies (6 atoms, 525 k-points, bands at 614 k-points): 16 s on 16 vCPUs (Intel Xeon).", "r²SCAN single point with density of states (6 atoms, 225 k-points, 1,800-point k-mesh for the density of states): 14 s on 16 vCPUs (Intel Xeon).", "r²SCAN+SOC single point with density of states (6 atoms, 225 k-points, 1,800-point k-mesh for the density of states): 35 s on 16 vCPUs (Intel Xeon).", "Together these used 36 vCPU-minutes."]}}